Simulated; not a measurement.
{"formula": "ScZrPt6", "space_group": "P4/mmm", "property": "Bader charges", "method": {"name": "r²SCAN, with Bader's analysis of the density", "program": "our DFT code", "known_error": "In our tests on over 100 crystals, our DFT code's and VASP's mean charges of an element differed by 0.01 e in the median, and by about 0.3 e at most, in perchlorates, where our DFT code's match a calculation with all the electrons."}, "notes": ["A Bader charge is not an oxidation state: in a salt it's usually smaller, and in an alloy it also counts how the atoms share the space.", "Our own script averages the atoms' charges, and gives any maximum of the density on a bond between two like atoms of a non-metal or metalloid to those atoms.", "Electrons between the atoms, as in an electride, count as an atom's unless the density has a maximum there.", "The values leave out spin–orbit coupling."], "structure": {"cell": {"a": 4.002, "c": 7.992}, "sites": [["Sc", "1a", 0, 0, 0], ["Zr", "1b", 0, 0, 0.5], ["Pt", "1c", 0.5, 0.5, 0], ["Pt", "1d", 0.5, 0.5, 0.5], ["Pt", "4i", 0, 0.5, 0.2497]], "relaxed_in": "r²SCAN", "starting_structure": "a calculated one from the Alexandria database"}, "values": {"mean_charges_e": {"Sc": 1.73, "Zr": 1.96, "Pt": -0.61}, "mean_basin_volumes_Å3": {"Sc": 9.2, "Zr": 11.3, "Pt": 17.9}}, "ground_state": {"method": "r²SCAN", "program": "our DFT code", "energy_above_hull_meV_per_atom": 0, "magnetic_order": "none"}, "run_times": {"this_property": ["Our DFT code, r²SCAN single point with Bader charges (8 atoms, 648 k-points): 22 s on 4 vCPUs (AMD EPYC)."]}}